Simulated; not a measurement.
{"formula": "La3Co2Al3", "space_group": "C2/m", "property": "electric field gradients and quadrupole couplings", "method": {"name": "r²SCAN", "program": "dft", "known_error": "In our tests on 74 crystals, 83 quadrupole couplings of various elements lay typically 10% from the measured ones, and within 25% four times in five, though small ones can be far off."}, "notes": ["The gradients are for atoms at rest. Vzz is the tensor's principal value of largest size. A coupling is the size of eQVzz/h, for the isotope's tabulated quadrupole moment Q (Stone, IAEA, INDC(NDS)-0833, 2021). A site's number counts its element's sites in the structure's order.", "The remaining notes are on the crystal's structure and ground state.", "r²SCAN puts the magnetic metals Cr, Fe and Co too low in energy beside many of their compounds, so one that has been made can seem unstable, most of all where that element is among its competing phases."], "caution": "Some of these results are doubtful; see the notes after them.", "structure": {"cell": {"a": 16.234, "b": 4.485, "c": 4.967, "beta": 99.83}, "sites": [["La", "2a", 0, 0, 0], ["La", "4i", 0.1651, 0, 0.5571], ["Co", "4i", 0.2081, 0, 0.0708], ["Al", "2d", 0, 0.5, 0.5], ["Al", "4i", 0.3526, 0, 0.9735]], "relaxed_in": "r²SCAN", "starting_structure": "a calculated one from the Open Quantum Materials Database"}, "values": {"sites": {"La1": {"Vzz_1e21_V_per_m2": 12.2, "asymmetry": 0.21, "isotope": "139La", "quadrupole_coupling_size_MHz": 60.7, "highest_NQR_line_MHz": 12.9}, "La2": {"Vzz_1e21_V_per_m2": -11.9, "asymmetry": 0.8, "isotope": "139La", "quadrupole_coupling_size_MHz": 59.3, "highest_NQR_line_MHz": 11.8}, "Co": {"Vzz_1e21_V_per_m2": 10.9, "asymmetry": 0.16, "isotope": "59Co", "quadrupole_coupling_size_MHz": 111, "highest_NQR_line_MHz": 23.6}, "Al1": {"Vzz_1e21_V_per_m2": -1.54, "asymmetry": 0.72, "Vzz_axis": "along b", "isotope": "27Al", "quadrupole_coupling_size_MHz": 5.46, "highest_NQR_line_MHz": 1.51}, "Al2": {"Vzz_1e21_V_per_m2": -3.72, "asymmetry": 0.96, "Vzz_axis": "along b", "isotope": "27Al", "quadrupole_coupling_size_MHz": 13.2, "highest_NQR_line_MHz": 3.51}}}, "ground_state": {"method": "r²SCAN", "program": "dft", "energy_above_hull_meV_per_atom": 60, "magnetic_order": "none"}, "notes_on_the_results": {"notes": ["By Löwdin's projections, Al1's p orbital along the axis of Vzz holds 0.81 electrons, and the two across it 0.71 each on average; Al2's p orbital along the axis of Vzz holds 0.85 electrons, and the two across it 0.70 each on average. These counts move charge from anions to cations, so they compare only between sites with like neighbours, and to about 0.03 electron. In our tests an imbalance of under 0.2 electron followed the gradient poorly.", "At La1, La2 and Co, a coarser mesh of k-points may change the gradient by up to a quarter, or by 0.04 × 10²¹ V/m² where it is small.", "Where the asymmetry is near 1, Vzz's sign and axis say little."]}, "run_times": {"this_property": ["r²SCAN single point with electric field gradients, 2 runs (8 atoms): 18 s (1,080 k-points) and 34 s (2,304 k-points) on 16 vCPUs (AMD EPYC).", "r²SCAN single point (8 atoms, 540 k-points): 14 s on 16 vCPUs (AMD EPYC).", "Together these used 18 vCPU-minutes."]}}